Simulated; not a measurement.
{"formula": "Sr7Zr(BO3)6", "space_group": "R-3", "property": "point defect", "of": {"defect": "O vacancy", "site": ["O", "18f", 0.0093, 0.7441, 0.7973]}, "method": {"name": "HSE06 supercell at one k-point, with the atoms held where r²SCAN left them after a search in PBEsol, and corrected for its size", "program": "VASP 6.6.1, with our DFT code for the band gap and the permittivities, and pydefect 0.10.1 for the correction", "known_error": "Seven anion vacancies' levels were 0.5 eV from measured ones on average."}, "notes": ["The remaining notes are on the crystal's structure and ground state.", "The gap in r²SCAN is typically 20 to 30% too narrow, by our tests."], "caution": "Some of these results are doubtful; see the notes after them.", "values": {"host_band_gap_eV": 5.86, "stable_charges": [2, 1, 0, -1], "transition_levels": [{"charges": "+2/+1", "above_valence_band_eV": 3.17, "below_conduction_band_eV": 2.7}, {"charges": "+1/0", "above_valence_band_eV": 3.41, "below_conduction_band_eV": 2.45}, {"charges": "0/-1", "above_valence_band_eV": 5.42, "below_conduction_band_eV": 0.44}]}, "structure": {"cell": {"a": 12.511, "c": 9.448}, "sites": [["Sr", "3a", 0, 0, 0], ["Sr", "18f", 0.0415, 0.4618, 0.3177], ["Zr", "3b", 0, 0, 0.5], ["B", "18f", 0.055, 0.1997, 0.2426], ["O", "18f", 0.0093, 0.7441, 0.7973], ["O", "18f", 0.0423, 0.1575, 0.3837], ["O", "18f", 0.0501, 0.8678, 0.1564]], "relaxed_in": "r²SCAN", "starting_structure": "a calculated one from the Materials Cloud three-dimensional crystals database, as copied in the data set Massive Atomic Diversity"}, "ground_state": {"method": "r²SCAN", "program": "our DFT code", "energy_above_hull_meV_per_atom": 0, "magnetic_order": "none"}, "notes_on_the_results": {"notes": ["Charges from +2 to −2 were calculated, in a supercell of 64 atoms whose images lie 9.6 Å apart. There, at one mean-value k-point, away from Γ, VASP relaxed eleven defect structures with PBEsol, and then, with r²SCAN, the best at each charge that the defect held. A relaxation stops, often at its first step in the second functional, once it is predicted to gain under 4 meV more in the first or 8 meV in the second, and that gain is counted. One that runs out of steps may have up to 50 meV left. The size correction (after Kumagai and Oba) uses a static permittivity of 10.5 to 11.0 by axis. Of three sites it is on the one that is lowest at a charge of +2, by 0.04 and 0.42 eV in PBEsol. Its other charges were started only there, and on another site its levels may differ.", "VASP then ran HSE06 on five of the defect's structures and on the perfect cell, with the atoms held. Those are the states that were stable in r²SCAN or might become so, and the hybrid hasn't tested any other charge. The valence-band top is the perfect cell's highest level, moved by r²SCAN's step from its k-point to the true top, and the gap of 5.9 eV is HSE06's by our DFT code.", "As the Fermi level rises through the gap, the defect's charge goes from +2 to +1, then 0, then −1. (+2/+1) lies 3.17 eV above the valence-band top and 2.70 eV below the conduction-band bottom. (+1/0) lies 3.41 eV above the valence-band top and 2.45 eV below the conduction-band bottom. (0/−1) lies 5.42 eV above the valence-band top and 0.44 eV below the conduction-band bottom.", "Counting from the valence-band top, the study from r²SCAN's energies, in the same gap, has (+2/+1) at 3.08 eV; (+1/0) at 3.46 eV; (0/−1) at 5.36 eV.", "At a charge of +2, its nearest B (at first 1.36 Å away) moves about 0.4 Å outwards. At a charge of +1, with one unpaired electron and 50% of the atoms' spin on one B, its nearest B (at first 1.36 Å away) moves about 0.05 Å outwards. At a charge of 0, its nearest B (at first 1.36 Å away) moves about 0.15 Å inwards. At a charge of −1, with one unpaired electron and 95% of the atoms' spin on one Zr, its nearest B (at first 1.36 Å away) moves about 0.15 Å inwards.", "In the study in r²SCAN, the last electron at a charge of −1 is bound hardly more deeply, if at all, than one that traps itself in the perfect crystal, which gains 1.13 eV with its self-interaction avoided. So it may belong or pass to the host, and that charge may not be stable. HSE06 often makes so wide a gap too narrow, by a few tenths of an eV or, in the widest, by over 2 eV, so levels may lie further from one edge or both than is given, and one just inside the true gap may be missed."]}, "run_times": {"this_property": ["Our DFT code, r²SCAN single point (32 atoms, 3×3×3 k-mesh): 14 s on 4 vCPUs (AMD EPYC).", "Our DFT code, HSE06 single point with band energies (32 atoms, 3×3×3 k-mesh, bands at 1 k-point): 97 s on 16 vCPUs (AMD EPYC).", "Our DFT code, r²SCAN single point with band energies (32 atoms, 54 k-points, bands at 4 k-points): 9 s on 16 vCPUs (AMD EPYC).", "Our DFT code, r²SCAN DFPT Γ-point phonons, permittivity and Born charges with their ground state (32 atoms, 3×3×3 k-mesh, further k-points of its own for the field's response): 60 s on 16 vCPUs (AMD EPYC).", "pydefect, finite-size charge corrections, 18 runs: 2 to 3 s each on 4 vCPUs (AMD EPYC), summing to 41 s.", "Its runs, timed or not, include those on the perfect crystal, and the semilocal search for the defect's structures."]}}